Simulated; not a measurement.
{"series": "A free film of a compound in the phase monoclinic (P2₁/c) with (-111) faces, 10 layers of cations thick, at its crystal's own lattice, bare", "what_changes": "the compound", "about": "These values are gathered from the members' own records, and the series may have further members that aren't given here. A pair of members is compared in the methods that have both. The methods disagree on it if two put it in opposite orders, each by more than any stated margin, and it's otherwise too close to tell if one is within that margin. Signs are counted likewise. A percentage is null where the mean size is within the margin. Agreement between methods doesn't show that they're right.", "quantities": [{"quantity": "the mean surface energy of its two faces, in J/m²", "methods_and_checks": ["Single points, in VASP unless another code is named, on r²SCAN+rVV10 structures that the learned potential PET-MAD searched, at 0 K with static nuclei. One-shot HSE06 is HSE06's energy and levels on r²SCAN+rVV10's orbitals, without self-consistency. r²SCAN+rVV10's bare surface energies, as means over Wulff shapes, against 17 measured on oxides, nearly all by calorimetry on powders: 28% off on average (our mark is 25%), and 7 are too large in size; the changes between them are 79% off (mark 50%), and 37 of 49 go the right way. This missed our marks. The measurements disagree too: monoclinic ZrO2 has 3.45 J/m² by its heat of solution (Radha et al., 2009), and 1.93 by that of adsorbing water (Drazin and Castro, 2015). r²SCAN+rVV10's shifts of the outer atoms, against 18 from diffraction on TiO2, Al2O3, MgO and ZnO: 64% off on average (our mark is 40%), and 12 are too large in size; 16 of 18 have the right sign. This missed our marks. A search with twice the effort, from another seed, found a lower form, by over 0.02 J/m², in 0 of 40 bare films that keep their phase. The largest gain was 0.00 J/m², or 0% of their mean surface energy. The records give the forms so found, but a film with no such start may have missed as much."], "members": [{"member": "HfO2", "r²SCAN+rVV10": 1.503, "r²SCAN": 1.257, "PBEsol": 1.174, "LDA": 1.395, "one-shot HSE06": 1.123}, {"member": "ZrO2", "r²SCAN+rVV10": 1.36, "r²SCAN": 1.135, "PBEsol": 1.079, "LDA": 1.292, "one-shot HSE06": 1.038}, {"member": "Hf0.5Zr0.5O2", "r²SCAN+rVV10": 1.427, "r²SCAN": 1.193, "PBEsol": 1.124, "LDA": 1.339, "one-shot HSE06": 1.078}], "agreement": {"margin": 0.02, "all methods": {"on_each_member's_sign": {"agree": 3, "disagree": 0}, "on_each_pair's_order": {"agree": 3, "disagree": 0}}, "r²SCAN against r²SCAN+rVV10": {"on_each_member's_sign": {"agree": 3, "disagree": 0}, "on_each_pair's_order": {"agree": 3, "disagree": 0}, "mean_difference": -0.235, "mean_absolute_difference_as_percent_of_the_mean_size": 16.4, "mean_absolute_difference_in_changes_between_members_as_percent_of_their_mean_size": 14.7}, "PBEsol against r²SCAN+rVV10": {"on_each_member's_sign": {"agree": 3, "disagree": 0}, "on_each_pair's_order": {"agree": 3, "disagree": 0}, "mean_difference": -0.304, "mean_absolute_difference_as_percent_of_the_mean_size": 21.3, "mean_absolute_difference_in_changes_between_members_as_percent_of_their_mean_size": 33.6}, "LDA against r²SCAN+rVV10": {"on_each_member's_sign": {"agree": 3, "disagree": 0}, "on_each_pair's_order": {"agree": 3, "disagree": 0}, "mean_difference": -0.088, "mean_absolute_difference_as_percent_of_the_mean_size": 6.2, "mean_absolute_difference_in_changes_between_members_as_percent_of_their_mean_size": 28.0}, "one-shot HSE06 against r²SCAN+rVV10": {"on_each_member's_sign": {"agree": 3, "disagree": 0}, "on_each_pair's_order": {"agree": 3, "disagree": 0}, "mean_difference": -0.35, "mean_absolute_difference_as_percent_of_the_mean_size": 24.5, "mean_absolute_difference_in_changes_between_members_as_percent_of_their_mean_size": 40.6}}}, {"quantity": "the film's energy over the compound's usual crystal, in meV per cation", "methods_and_checks": ["Single points, in VASP unless another code is named, on r²SCAN+rVV10 structures that the learned potential PET-MAD searched, at 0 K with static nuclei. One-shot HSE06 is HSE06's energy and levels on r²SCAN+rVV10's orbitals, without self-consistency. r²SCAN+rVV10's bare surface energies, as means over Wulff shapes, against 17 measured on oxides, nearly all by calorimetry on powders: 28% off on average (our mark is 25%), and 7 are too large in size; the changes between them are 79% off (mark 50%), and 37 of 49 go the right way. This missed our marks. The measurements disagree too: monoclinic ZrO2 has 3.45 J/m² by its heat of solution (Radha et al., 2009), and 1.93 by that of adsorbing water (Drazin and Castro, 2015). r²SCAN+rVV10's shifts of the outer atoms, against 18 from diffraction on TiO2, Al2O3, MgO and ZnO: 64% off on average (our mark is 40%), and 12 are too large in size; 16 of 18 have the right sign. This missed our marks. A search with twice the effort, from another seed, found a lower form, by over 0.02 J/m², in 0 of 40 bare films that keep their phase. The largest gain was 0.00 J/m², or 0% of their mean surface energy. The records give the forms so found, but a film with no such start may have missed as much."], "members": [{"member": "HfO2", "r²SCAN+rVV10": 204.3, "r²SCAN": 170.9, "PBEsol": 159.7, "LDA": 189.7, "one-shot HSE06": 152.7}, {"member": "ZrO2", "r²SCAN+rVV10": 188.4, "r²SCAN": 157.2, "PBEsol": 149.4, "LDA": 179.0, "one-shot HSE06": 143.8}, {"member": "Hf0.5Zr0.5O2", "r²SCAN+rVV10": 195.8, "r²SCAN": 163.7, "PBEsol": 154.2, "LDA": 183.7, "one-shot HSE06": 148.0}], "agreement": {"margin": 3.0, "all methods": {"on_each_member's_sign": {"agree": 3, "disagree": 0}, "on_each_pair's_order": {"agree": 3, "disagree": 0}}, "r²SCAN against r²SCAN+rVV10": {"on_each_member's_sign": {"agree": 3, "disagree": 0}, "on_each_pair's_order": {"agree": 3, "disagree": 0}, "mean_difference": -32.2, "mean_absolute_difference_as_percent_of_the_mean_size": 16.4, "mean_absolute_difference_in_changes_between_members_as_percent_of_their_mean_size": 13.8}, "PBEsol against r²SCAN+rVV10": {"on_each_member's_sign": {"agree": 3, "disagree": 0}, "on_each_pair's_order": {"agree": 3, "disagree": 0}, "mean_difference": -41.7, "mean_absolute_difference_as_percent_of_the_mean_size": 21.3, "mean_absolute_difference_in_changes_between_members_as_percent_of_their_mean_size": 35.2}, "LDA against r²SCAN+rVV10": {"on_each_member's_sign": {"agree": 3, "disagree": 0}, "on_each_pair's_order": {"agree": 3, "disagree": 0}, "mean_difference": -12.0, "mean_absolute_difference_as_percent_of_the_mean_size": 6.1, "mean_absolute_difference_in_changes_between_members_as_percent_of_their_mean_size": 32.7}, "one-shot HSE06 against r²SCAN+rVV10": {"on_each_member's_sign": {"agree": 3, "disagree": 0}, "on_each_pair's_order": {"agree": 3, "disagree": 0}, "mean_difference": -48.0, "mean_absolute_difference_as_percent_of_the_mean_size": 24.5, "mean_absolute_difference_in_changes_between_members_as_percent_of_their_mean_size": 44.0}}}, {"quantity": "the film's gap, in eV", "methods_and_checks": ["Single points, in VASP unless another code is named, on r²SCAN+rVV10 structures that the learned potential PET-MAD searched, at 0 K with static nuclei. One-shot HSE06 is HSE06's energy and levels on r²SCAN+rVV10's orbitals, without self-consistency. The crystals' ionisation energies in HSE06, one-shot or self-consistent, against 9 from photoemission on oxides and GaN: 7% off on average (our mark is 10%), and 3 are too large in size; the changes between them are 71% off (mark 50%), and 24 of 27 go the right way. This missed our marks. A search with twice the effort, from another seed, found a lower form, by over 0.02 J/m², in 0 of 40 bare films that keep their phase. The largest gain was 0.00 J/m², or 0% of their mean surface energy. The records give the forms so found, but a film with no such start may have missed as much. One-shot gaps are wider than self-consistent ones by 10% in TiO2, 32% in CeO2, and within 5% of them in our other compounds that had both."], "members": [{"member": "HfO2", "r²SCAN+rVV10": 4.13, "one-shot HSE06": 5.35}, {"member": "ZrO2", "r²SCAN+rVV10": 3.85, "one-shot HSE06": 5.03}, {"member": "Hf0.5Zr0.5O2", "r²SCAN+rVV10": 3.88, "one-shot HSE06": 5.08}], "agreement": {"margin": 0.05, "one-shot HSE06 against r²SCAN+rVV10": {"on_each_member's_sign": {"agree": 3, "disagree": 0}, "on_each_pair's_order": {"agree": 2, "disagree": 0, "too_close_to_tell": 1}, "mean_difference": 1.2, "mean_absolute_difference_as_percent_of_the_mean_size": 30.4, "mean_absolute_difference_in_changes_between_members_as_percent_of_their_mean_size": 14.3}}}, {"quantity": "the crystal's ionisation energy through the film's faces, as their mean, in eV", "methods_and_checks": ["Single points, in VASP unless another code is named, on r²SCAN+rVV10 structures that the learned potential PET-MAD searched, at 0 K with static nuclei. One-shot HSE06 is HSE06's energy and levels on r²SCAN+rVV10's orbitals, without self-consistency. The crystals' ionisation energies in HSE06, one-shot or self-consistent, against 9 from photoemission on oxides and GaN: 7% off on average (our mark is 10%), and 3 are too large in size; the changes between them are 71% off (mark 50%), and 24 of 27 go the right way. This missed our marks. A search with twice the effort, from another seed, found a lower form, by over 0.02 J/m², in 0 of 40 bare films that keep their phase. The largest gain was 0.00 J/m², or 0% of their mean surface energy. The records give the forms so found, but a film with no such start may have missed as much. One-shot gaps are wider than self-consistent ones by 10% in TiO2, 32% in CeO2, and within 5% of them in our other compounds that had both."], "members": [{"member": "HfO2", "r²SCAN+rVV10": 7.3, "one-shot HSE06": 8.03}, {"member": "ZrO2", "r²SCAN+rVV10": 7.17, "one-shot HSE06": 7.9}, {"member": "Hf0.5Zr0.5O2", "r²SCAN+rVV10": 7.23, "one-shot HSE06": 7.95}], "agreement": {"margin": 0.05, "one-shot HSE06 against r²SCAN+rVV10": {"on_each_member's_sign": {"agree": 3, "disagree": 0}, "on_each_pair's_order": {"agree": 2, "disagree": 0, "too_close_to_tell": 1}, "mean_difference": 0.727, "mean_absolute_difference_as_percent_of_the_mean_size": 10.0, "mean_absolute_difference_in_changes_between_members_as_percent_of_their_mean_size": 7.7}}}, {"quantity": "the mean surface stress, in N/m", "methods_and_checks": ["Single points, in VASP unless another code is named, on r²SCAN+rVV10 structures that the learned potential PET-MAD searched, at 0 K with static nuclei. One-shot HSE06 is HSE06's energy and levels on r²SCAN+rVV10's orbitals, without self-consistency. It hasn't been checked against measurements. A search with twice the effort, from another seed, found a lower form, by over 0.02 J/m², in 0 of 40 bare films that keep their phase. The largest gain was 0.00 J/m², or 0% of their mean surface energy. The records give the forms so found, but a film with no such start may have missed as much."], "members": [{"member": "HfO2", "r²SCAN+rVV10": 3.23}, {"member": "ZrO2", "r²SCAN+rVV10": 2.94}, {"member": "Hf0.5Zr0.5O2", "r²SCAN+rVV10": 3.01}]}]}